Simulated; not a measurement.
{"formula": "Li2NpO4", "space_group": "Pnma", "property": "magnetic ordering temperature, exchange couplings and magnons", "method": {"name": "r²SCAN+U (U = 1 eV on Np) fit to collinear orders' energies, with a classical Monte Carlo", "program": "The DFT code and UppASD 6.0.2", "known_error": "Our tests had too few crystals with such spins to give its error."}, "notes": ["The couplings are from the energies of collinear orders, with the relaxed crystal held. 21 runs were made, in cells of up to 56 atoms. The k-meshes have 16 to 36 points.", "The Curie–Weiss temperature is much rougher than an ordering temperature, and can have the wrong sign where couplings compete.", "With the same couplings, quantum spins S would have mean-field and Curie–Weiss temperatures (S + 1)/S times as large as these classical ones.", "With a U the couplings and magnons may still be too strong. Classical spins order too low, which can hide that in the temperature.", "The remaining notes are on the crystal's structure and ground state.", "The ground state's moments on neptunium are the spins alone, without the orbital moments that spin–orbit coupling brings. The real moments on neptunium, and their order, may be quite different, or they may vanish.", "With spin–orbit coupling a gap in r²SCAN+U is usually too narrow, so it needn't be nearer the real one than the gap without.", "r²SCAN+U can choose the wrong magnetic order, or give one to a crystal that really has none."], "structure": {"cell": {"a": 10.422, "b": 6.024, "c": 5.097}, "sites": [["Li", "4a", 0, 0, 0], ["Li", "4c", 0.0756, 0.25, 0.4586], ["Np", "4c", 0.2609, 0.25, 0.0121], ["O", "4c", 0.1029, 0.25, 0.8244], ["O", "4c", 0.4117, 0.25, 0.2163], ["O", "8d", 0.1633, 0.0127, 0.2647]], "relaxed_in": "r²SCAN+U (U = 1 eV on Np)", "starting_structure": "a guess, made by putting other elements into another crystal's structure, and relaxing or resizing it with learned potentials"}, "values": {"neel_temperature_K": null}, "ground_state": {"method": "r²SCAN+U", "program": "dft", "energy_above_hull_meV_per_atom": 0, "magnetic_order": "antiferromagnetic"}, "notes_on_the_results": {"notes": ["Because of the f moments of Np, none of the figures below is given as a value.", "They are fitted to E = −Σ J e·e over pairs of unit vectors, so a positive J favours parallel spins. There are 10 couplings, out to 8.0 Å, which take in those of longer bonds. The fit has no separate term for one bond within that reach, at 7.82 Å, so its coupling is either missing or taken in by others. The fit misses the energies by 0.00 meV per spin, where those energies span 3.9 meV per spin. The spins are Np 1.0 μB, by the orders' net moments. Spin–orbit coupling is left out, and the functional describes the f moments of Np badly, so what follows may be far from the truth.", "The chief couplings in meV, each with the first atom's number of such neighbours and how their spins lie: Np–Np −0.91 (4 at 3.95 Å, opposed), −0.12 (2 at 5.10 Å, parallel), −0.01 (2 at 5.75 Å, parallel), −0.06 (2 at 5.82 Å, opposed), +0.07 (2 at 5.86 Å, parallel), −0.03 (2 at 6.02 Å, parallel), −0.06 (2 at 6.22 Å, opposed), 0.00 (2 at 7.66 Å, opposed), +0.03 (4 at 7.89 Å, parallel), 0.00 (2 at 7.96 Å, opposed).", "All of one atom's couplings add up to: Np +3.81 meV. In such a sum each counts as positive where it favours this order. In the model, parallel spins lie 3.9 meV per spin above this order, with the structure held.", "In the model this order is stable against every small turn, so no spiral, canting or other order lies lower.", "In a classical Monte Carlo (UppASD) it orders at 9.6 K, against 15 K in mean field. The Curie–Weiss temperature is −15 K for these classical spins.", "Magnons, by UppASD's linear spin-wave theory without anisotropy: their band is 8.5 meV wide, and long waves travel at 3.7 km/s in the fastest direction and 1.9 in the slowest."]}, "run_times": {"this_property": ["r²SCAN+U single point, 3 runs (28 atoms, 36 k-points, spin-polarised): 87 s to 2.4 min each on 4 vCPUs (Intel Xeon), summing to 6.1 min.", "r²SCAN+U single point, 18 runs (spin-polarised): from 14 s (28 atoms, 36 k-points) to 2.4 min (56 atoms, 16 k-points) on 16 vCPUs, summing to 18 min.", "UppASD, classical Heisenberg Monte Carlo temperature scan with the model's ground state and spin waves (4 spins and 48 couplings per cell, supercells of some thousands of spins): 19 s on 16 vCPUs (AMD EPYC).", "Together these used 5.2 vCPU-hours."]}}